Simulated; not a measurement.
{"formula": "Ba2PdH4", "space_group": "Pnma", "property": "pair of antisites", "of": {"defect": "Ba and Pd on each other's sites", "charge": 0}, "method": {"name": "r²SCAN supercell, relaxed in a fixed cell", "program": "dft", "known_error": "It wasn't checked against measurement; in our tests larger cells changed it by up to 0.52 eV, and may change it by more where the two atoms aren't neighbours or leave their sites."}, "notes": ["Only the neutral defect was calculated, though in a crystal with a gap a charged one may cost less.", "An element's sites are numbered in the order in which the structure lists them.", "The remaining notes are on the crystal's structure and ground state.", "The gap in r²SCAN is typically 20 to 30% too narrow, by our tests."], "values": {"energy_to_exchange_two_nearby_atoms_eV": null}, "structure": {"cell": {"a": 8.052, "b": 5.775, "c": 10.183}, "sites": [["Ba", "4c", 0.0131, 0.25, 0.1668], ["Ba", "4c", 0.3539, 0.25, 0.9034], ["Pd", "4c", 0.259, 0.25, 0.5804], ["H", "4c", 0.1715, 0.25, 0.4196], ["H", "4c", 0.4764, 0.25, 0.6112], ["H", "8d", 0.1787, 0.5048, 0.6561]], "relaxed_in": "r²SCAN", "starting_structure": "a calculated one from the Materials Project"}, "ground_state": {"method": "r²SCAN", "program": "dft", "energy_above_hull_meV_per_atom": 0, "magnetic_order": "none"}, "notes_on_the_results": {"notes": ["Its energy isn't settled. Of the 62 atoms over 5.0 Å away, it moves 1 by more than the 0.5 Å that is allowed. The largest such move is H's 1.07 Å, so the supercell may be too small for it, or the crystal unstable. In a supercell of 112 atoms that repeats every 13.0 Å, the calculation gave 4.63 eV for the exchange of Ba1–Pd (4.65 Å). A lone swap's energy in this crystal may be very different, so nothing here counts as a value. A learned potential (PET-OMat) gave DFT its first guess. Ba2–Pd (3.38 Å), Ba1–Pd (3.24 Å), Ba2–Pd (3.52 Å), Ba2–Pd (3.27 Å) and Ba1–Pd (3.53 Å) don't count, since on relaxing one of the two atoms goes back to its own site. But the exchange of Ba2–Pd (3.38 Å) then leaves another defect, with an atom of Pd 3.3 Å from the nearest Pd site. That takes only about 1.3 eV, on the relaxation's k-points and with no further check, so the crystal may disorder more easily than its swap suggests."]}, "run_times": {"this_property": ["The learned potential PET-OMat, relaxations of a supercell with an antisite pair, 2 runs (112 atoms): 55 s (5 defect positions) and 2.2 min (3 defect positions) on 16 vCPUs (AMD EPYC).", "r²SCAN relaxation in a fixed cell, 10 runs (112 atoms, 4 k-points): from 26 s (8 steps) to 3.6 min (24 steps) on 16 vCPUs, summing to 21 min.", "r²SCAN single point, 20 runs (112 atoms): from 25 s to 2.1 min (both of those: 4 k-points, spin-polarised) on 16 vCPUs, summing to 21 min.", "r²SCAN single point, 2 runs (28 atoms): 20 s (16 k-points) and 24 s (64 k-points) on 4 vCPUs (Intel Xeon).", "Together these used 12 vCPU-hours.", "Its runs, timed or not, include those on the perfect crystal."]}}